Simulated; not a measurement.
{"compound": "Ta4Cl16F4", "formula": "Cl16F4Ta4", "g_per_mol": 1367.0, "ligands_with_charges_guessed_from_their_bond_lengths": {"Cl": "[Cl-], bound by 1 Cl", "F": "[F-], bound by 1 F to 2 metal atoms"}, "crystal": "The start is a measured structure (Preiss, 1966, Zeitschrift fuer Anorganische und Allgemeine Chemie 346 272; COD 1538494). As it's used here, it's in I-4 and is made of molecules, with 1 Cl16F4Ta4 in a primitive cell.", "method": "Plane-wave PAW DFT in VASP 6.6.1, at 520 eV, without spin–orbit coupling. rev-vdW-DF2 relaxed the crystal, with its cell and in its starting symmetry unless a mode at Γ proved clearly unstable, and the free molecule. r²SCAN-D4, r²SCAN+rVV10 and, in all but the dearest crystals, PBE0-D4 are single points on those structures. The compound is taken to stay this crystal and to evaporate whole: melting, other crystal forms, the loss of a ligand and decomposition weren't calculated, so a value doesn't show that it can be sublimed. Each molecule is in a cube that keeps it over 9 Å from its images, with a dipole correction. The crystal's k-mesh is 2×2×2 for its energies, in a primitive cell of 8.0×9.8×9.8 Å. PBE0's exact exchange is cut off at 7 Å in both phases. No other size of molecule was tried in the vapour. Every method shares rev-vdW-DF2's harmonic vibrations. The crystal has no thermal expansion or disorder, which overstates the entropy of sublimation and the pressure. The gas is ideal, with one conformer and any mirror image. Above its melting point the real pressure is the liquid's, which is lower. The vibrations come from finite differences, of 0.015 Å in the gas and 0.015 Å in the crystal, in a cell of 72 atoms at one k-point, with Phonopy and no dipole–dipole correction. Imaginary modes count as real, and none as under 8 cm⁻¹.", "known_errors": ["In a check against measurements, rev-vdW-DF2 met our marks for enthalpies and temperatures, but missed our mark for changes between like compounds. They're mostly halides, carbonyls, cyclopentadienyls and β-diketonates, with no amide or alkoxide. Some vibrations, single points and gases' shapes were redone after its first scores.", "On 69 measured crystals the enthalpy's mean error was 13% in rev-vdW-DF2, 13% in r²SCAN-D4, 19% in r²SCAN+rVV10 and 11% in PBE0-D4, with biases of +8%, +3%, +17% and +3%. Part of that is the measurements', as two of one compound differ by 13% on average, in the 39 that have several. In rev-vdW-DF2 the change between 92 like pairs was off by 14 kJ/mol (81% of its mean size), with the right sign in 40 of the 53 changes of 10 kJ/mol or more.", "On 29, the kelvins at which a measured pressure is reached were off by 8%, 12%, 8% and 12%, in that order of methods, and the pressures by a mean 1.0, 1.6, 1.0 and 1.7 powers of ten. For the 16 metal-organics, hypothetical packings included, log10 of the calculated pressure over the measured one averaged +1.2, +1.9, +0.1 and +2.4, and 9 M(acac)3's entropies of sublimation were 12 to 20% too high, which r²SCAN+rVV10's high enthalpies offset.", "Hypothetical packings were off by 24% in 25 enthalpies and 15% in 6 temperatures, in rev-vdW-DF2. The worst temperature, ZrBr4's, was off by -44%.", "A second DFT program, our DFT code, repeated 44 early crystals' static energies on the same structures. It differed by a mean 1.5% in r²SCAN+rVV10, but was always lower in rev-vdW-DF2: by 4 to 7% for compounds with carbon, and by up to 18% for halides.", "In small crystals, 680 eV (six tested) or finer grids (five) moved the static energies by 0.6% at most. Another 3 Å on the least vacuum and the mesh's least repeat (eleven) moved them by up to 0.3%, or 2% in SbI3. A larger cell for the vibrations moved six crystals' entropies by up to 1.6%, and their lowest optical modes by up to 7%, but in 39 whose first cell had forces of over 0.04 eV/Å it moved the entropy by up to 6%, and in 17 of those a low mode by 10 to 58%. ", "For a random 30 early molecules of over 35 atoms, a longer search of the gas's shapes, from another seed, gained at most 0.6 kJ/mol (0.3% of the static energy). "], "spin": {"net_unpaired_electrons": "0", "about": "No other spin of the crystal's own molecule was calculated. The monomer's spin was chosen separately."}, "sublimation": [{"change": "Ta4Cl16F4, crystal → Ta4Cl16F4, gas", "static_energy_kJ_per_mol": {"rev-vdW-DF2": 147.2, "r²SCAN-D4": 114.1, "r²SCAN+rVV10": 148.0, "PBE0-D4": 131.9, "range": "33.9 kJ/mol, 25% of their mean size"}, "enthalpy_at_298_K_kJ_per_mol": {"rev-vdW-DF2": 142.2, "r²SCAN-D4": 109.1, "r²SCAN+rVV10": 143.0, "PBE0-D4": 126.9, "range": "33.9 kJ/mol, 26% of their mean size"}, "entropy_at_298_K_and_1_bar_J_per_mol_K": 242, "zero_point_change_kJ_per_mol": -2.6}, {"change": "1/4 Ta4Cl16F4, crystal → TaCl4F (the monomer), gas", "static_energy_kJ_per_mol": {"rev-vdW-DF2": 93.8, "r²SCAN-D4": 88.1, "r²SCAN+rVV10": 102.9, "PBE0-D4": 89.0, "range": "14.8 kJ/mol, 16% of their mean size"}, "enthalpy_at_298_K_kJ_per_mol": {"rev-vdW-DF2": 89.2, "r²SCAN-D4": 83.5, "r²SCAN+rVV10": 98.3, "PBE0-D4": 84.4, "range": "14.8 kJ/mol, 17% of their mean size"}, "entropy_at_298_K_and_1_bar_J_per_mol_K": 190, "zero_point_change_kJ_per_mol": -2.2}], "vapour_pressure_over_the_crystal": {"°C": [25, 50, 100, 150], "log10_Pa": {"rev-vdW-DF2": [-0.7, 0.5, 2.4, 3.9], "r²SCAN-D4": [0.3, 1.4, 3.3, 4.7], "r²SCAN+rVV10": [-2.3, -1.0, 1.1, 2.7], "PBE0-D4": [0.1, 1.3, 3.1, 4.5], "range": [2.6, 2.4, 2.2, 2.0]}, "K_at_which_it_is_133_Pa_(1_Torr)": {"rev-vdW-DF2": 365, "r²SCAN-D4": 340, "r²SCAN+rVV10": 402, "PBE0-D4": 345, "range": "62 K, 17% of their mean size"}, "share_of_the_molecules_there": {"Ta4Cl16F4": {"rev-vdW-DF2": 1.4e-05, "r²SCAN-D4": 0.063, "r²SCAN+rVV10": 0.00087, "PBE0-D4": 0.00021}, "TaCl4F (the monomer)": {"rev-vdW-DF2": 1.0, "r²SCAN-D4": 0.94, "r²SCAN+rVV10": 1.0, "PBE0-D4": 1.0}}}, "parts_of_the_first_static_energy_kJ_per_mol": {"parting_the_rigid_molecules_in_rev-vdW-DF2": 152.0, "their_relaxing_in_the_gas_in_rev-vdW-DF2": -4.7, "the_D4_term_of_r²SCAN-D4": 80.4, "the_D4_term_of_PBE0-D4": 157.5}, "in_rev-vdW-DF2": {"mean_bonds_Å": {"measured": {"Ta–Cl": 2.295, "Ta–F": 2.077}, "relaxed_crystal": {"Ta–Cl": 2.292, "Ta–F": 2.092}, "gas": {"Ta–Cl": 2.292, "Ta–F": 2.092}}, "crystal": {"density_g_per_cm3": 3.568, "short_contacts_between_molecules_Å": {"Cl···Cl": 3.51, "Cl···F": 4.36, "Ta···Cl": 4.32}, "lowest_optical_modes_at_Γ_cm-1": "27 27 31 35 41 50 50 51 57 60 60 64", "space_group": "I-4", "hall_symbol": "I -4", "cell_Å_and_degrees": [12.574, 12.574, 8.048, 90.0, 90.0, 90.0], "fractional_sites": "Ta 0.9520 0.2278 0.4700; Cl 0.9623 0.2331 0.7572; Cl 0.7921 0.3098 0.4533; Cl 0.9570 0.1716 0.1957; Cl 0.0597 0.3707 0.4319; F 0.3739 0.5831 0.0084"}, "gas": {"Ta4Cl16F4": {"search": "The learned potential OrbMol-v2 relaxed 8 shaken starts, with any groups turned, and no other isomer tried. DFT relaxed the shape that it has in the crystal's start, and the potential's lowest. They ended within 0.3 kJ/mol.", "ligand_atoms_at_bonding_distance": "Ta has 4 Cl and 2 F (×4)", "dipole_D": 0.03, "symmetry_within_0.3_Å": {"symmetry_number": 4}, "lowest_modes_cm-1": "14 17 28 28 28 36 44 45 45 53 57 75", "structure_Å": "Ta -0.558 2.710 0.920; Ta -2.479 -0.071 -1.532; Ta 1.947 -0.403 2.132; Ta 1.090 -2.236 -1.520; Cl -1.965 1.840 2.541; Cl -2.050 4.235 0.143; Cl 0.919 2.927 -0.845; Cl 0.610 4.035 2.345; Cl -1.434 1.113 -3.226; Cl -3.309 -1.690 -2.889; Cl -4.299 1.282 -1.423; Cl -2.918 -1.191 0.442; Cl 2.293 0.787 4.034; Cl 3.283 -2.185 2.568; Cl -0.006 -1.409 2.853; Cl 3.520 0.742 0.875; Cl -0.121 -3.695 -0.189; Cl 3.065 -3.331 -1.288; Cl 0.405 -3.132 -3.490; Cl 2.004 -0.327 -2.450; F -1.419 1.233 -0.286; F 0.649 1.078 1.426; F -0.649 -1.078 -1.426; F 1.419 -1.233 0.286"}, "TaCl4F (the monomer)": {"search": "The learned potential OrbMol-v2 relaxed 32 shaken starts, with its groups turned and its ligands swung about the metal. DFT relaxed the shape that it has in the crystal's start, and the potential's lowest. They ended within 0.3 kJ/mol.", "net_unpaired_electrons": 0, "ligand_atoms_at_bonding_distance": "Ta has 4 Cl and 1 F", "dipole_D": 0.3, "symmetry_within_0.3_Å": {"symmetry_number": 3}, "lowest_modes_cm-1": "68 68 142 142 155 207 207 346 389 399 399 623", "structure_Å": "Ta 0.065 0.085 -0.051; Cl 1.308 -1.456 -1.172; Cl -1.211 -1.585 0.942; Cl -1.779 0.987 -1.030; Cl 0.756 0.840 1.981; F 1.108 1.450 -0.862"}}}, "run_times": ["r²SCAN single point on a molecule, to choose its spin, in VASP, 2 runs (6 to 24 atoms): 30 to 105 s each on 16 vCPUs (AMD EPYC).", "rev-vdW-DF2 relaxation of a crystal and its cell in VASP (24 atoms): 552 s on 16 vCPUs (AMD EPYC).", "rev-vdW-DF2 force constants of a crystal by finite differences in VASP (72 atoms): 2,375 s on 16 vCPUs (AMD EPYC).", "phonons and free energies from the force constants, in Phonopy (24 atoms): 4 s on 4 vCPUs (Intel Xeon).", "single points on a crystal, up to r²SCAN+rVV10, in VASP (24 atoms): 217 s on 16 vCPUs (AMD EPYC).", "single points on a crystal, up to PBE0, in VASP (24 atoms): 2,105 s on 16 vCPUs (AMD EPYC).", "rev-vdW-DF2 single point on a molecule in its crystal's shape, in VASP (24 atoms): 164 s on 16 vCPUs (AMD EPYC).", "a search of a molecule's shapes, with the learned potential OrbMol-v2, 2 runs (6 to 24 atoms): 26 s each on 8 vCPUs (AMD EPYC).", "rev-vdW-DF2 relaxation of a molecule in VASP, 4 runs (6 to 24 atoms): 132 to 3,324 s each on 16 vCPUs (AMD EPYC, Intel Xeon).", "rev-vdW-DF2 force constants of a molecule by finite differences in VASP, 3 runs (6 to 24 atoms): 776 to 4,076 s each on 16 vCPUs (AMD EPYC, Intel Xeon).", "single points on a molecule, up to r²SCAN+rVV10, in VASP, 2 runs (6 to 24 atoms): 138 to 706 s each on 16 vCPUs (AMD EPYC).", "single points on a molecule, up to PBE0, in VASP, 2 runs (6 to 24 atoms): 70 to 374 s each on 16 vCPUs (AMD EPYC, Intel Xeon)."]}